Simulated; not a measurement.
{"formula": "ZrMn2C2", "space_group": "P-3m1", "property": "magnetic ground state among collinear orders", "method": {"name": "r²SCAN", "program": "dft", "known_error": "On metals of V to Ni other than oxides and halides in our tests, it told rightly whether a magnet has a net moment or is an antiferromagnet in 82 of 96, made strong magnets' net moments 14% too large on average, and gave moments to 13 of 22 that have no magnetic order. Its competing phases and elements may have used any of our builds. Put on one zero, their energies agreed within 0.13 meV per atom in nine of ten, but about one magnetic run in fifty ended in another state."}, "notes": ["The moments are spins alone, and a site's is that within a sphere whose radius is about 0.4 of its atom's shortest bond.", "Plain r²SCAN's moments in the antiferromagnetic metals that we tested were about right where the measured ones are large, but 1 to 2 μB too high where those are about 2 μB or less. Plain r²SCAN also gives moments, small or large, to many metals that have no magnetic order."], "caution": "Some of these results are doubtful; see the notes after them.", "structure": {"cell": {"a": 3.306, "c": 5.747}, "sites": [["Zr", "1a", 0, 0, 0], ["Mn", "2d", "1/3", "2/3", 0.3664], ["C", "2d", "1/3", "2/3", 0.7324]], "relaxed_in": "r²SCAN", "starting_structure": "a calculated one, made by putting other elements into a structure from the Materials Project or the Crystallography Open Database and relaxing it with the learned potential PET-OMat"}, "values": {"magnetic_order": "antiferromagnetic", "kind_of_order_is_decided_in_this_method": true, "net_moment_μB_per_formula_unit": 0.0, "site_moments_μB": {"Mn": [1.83, -1.83], "C": [0.16, -0.16]}, "list_of_orders": [{"order": "the ground state's order (spins opposed in none of the Mn–Mn pairs at 2.46 Å, none at 4.11 Å and all at 4.63 Å)", "energy_meV_per_magnetic_atom": -35}, {"order": "parallel spins", "energy_meV_per_magnetic_atom": 0}, {"order": "spins opposed in 2/3 of the Mn–Mn pairs at 2.46 Å, none at 4.11 Å and 2/3 at 4.63 Å", "energy_meV_per_magnetic_atom": 106}, {"order": "spins opposed in all of the Mn–Mn pairs at 2.46 Å, all at 4.11 Å and none at 4.63 Å (2.2 μB on Mn)", "energy_meV_per_magnetic_atom": 120}]}, "ground_state": {"method": "r²SCAN", "program": "dft", "energy_above_hull_meV_per_atom": 80}, "notes_on_the_results": {"notes": ["By their coarse meshes of k-points, the list's energies can be several meV off.", "Spins are parallel out to 4.11 Å, and opposed in all of the Mn–Mn pairs at 4.62 Å and in none at 5.28 Å. The spins form (001) layers 1.5 to 4.2 Å apart, two up and two down.", "This is the lowest state found from 15 collinear starts. The list's distances and energies, per Mn, are from rougher runs with fewer k-points, on the structure relaxed from parallel spins. With the two compared states relaxed and with the full k-points, this state lies 35 meV per Mn below parallel spins. The list leaves out further states, from +123 up."]}}